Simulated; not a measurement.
{"formula": "Ca2Pt3O8", "space_group": "R-3m", "property": "surface energy and band edges", "of": {"face": "(2 0 -2 5)", "termination": "Ca, with O at 0.37 Å beneath it as cut"}, "method": {"name": "r²SCAN on a slab, with HSE06 for the band edges that are marked so", "program": "dft", "known_error": "In our tests on ten faces, ionisation energies were on average 0.4 eV off in HSE06 and 0.8 in r²SCAN, and up to 1.1 and 1.7 too low (MgO), and seven faces' affinities 0.3 and 0.4 eV off on average, and up to 0.9 and 1.2; the surface energy is untested."}, "notes": ["The band edges are the crystal's own, and leave out the face's states in the gap.", "The cut breaks 7.1 Ca–O (2.29 to 2.41 Å) and 7.1 Pt–O (2.03 Å) bonds per nm², for the two new faces together.", "The slab is bare and stoichiometric. A learned potential (PET-OMat) chose its cut and starting positions, from which r²SCAN relaxed it, with its middle held. A reconstruction may have been missed.", "The values leave out spin–orbit coupling.", "The remaining notes are on the crystal's structure and ground state.", "In our tests on compounds of Rh, Ir, Pd, Pt or Au with oxygen or a halogen, the gap in r²SCAN was typically 30 to 50% narrower than HSE06's, which may itself be too wide."], "caution": "The crystal's structure or ground state is in some doubt; see the notes after the results.", "structure": {"cell": {"a": 6.223, "c": 15.366}, "sites": [["Ca", "6c", 0, 0, 0.3548], ["Pt", "9d", 0.5, 0, 0.5], ["O", "6c", 0, 0, 0.1045], ["O", "18h", 0.149, 0.851, 0.2377]], "relaxed_in": "r²SCAN", "starting_structure": "a measured one from the Crystallography Open Database", "slab": {"atoms": 117, "thickness_A": 18.2, "surface_cell": {"a": 6.22, "b": 13.98, "gamma": 102.9}}}, "values": {"surface_energy_J_per_m2": 1.49, "ionisation_energy_eV": 4.93, "electron_affinity_eV": 3.48, "ionisation_energy_hse06_eV": 5.55, "electron_affinity_hse06_eV": 2.64, "gap_at_face_eV": 0.17, "empty_surface_states_below_conduction_bottom_eV": 1.27, "tensile_surface_stress_averaged_over_directions_N_per_m": 0.6, "outer_atoms_move_out_from_slab_middle_A": {"Ca": -0.33}}, "ground_state": {"method": "r²SCAN", "program": "dft", "energy_above_hull_meV_per_atom": 0, "magnetic_order": "none"}, "notes_on_the_results": {"notes": ["The remaining notes are on the crystal's structure and ground state.", "Learned potentials relaxed some other structures of this formula and put them higher, and DFT didn't calculate them, so one may still be lower."]}, "run_times": {"this_property": ["The learned potential PET-OMat, first guess at the structure, which DFT may not use (13 atoms): 10 s on 4 vCPUs (AMD EPYC).", "The learned potential PET-OMat, screening and relaxations of candidate slabs, 4 runs (at most 128 atoms): from 3.8 min (1 face) to 12 min (13 faces) on 16 vCPUs (AMD EPYC), summing to 26 min.", "r²SCAN relaxation in a fixed cell, 5 runs (cell with vacuum): from 10 s (52 atoms, 9 k-points, 2 steps) to 3.2 min (117 atoms, 18 k-points, 6 steps) on 16 vCPUs (AMD EPYC), summing to 6.1 min.", "r²SCAN single point, 5 runs: from 9 s (13 atoms, 80 k-points) to 21 s (39 atoms, 16 k-points, cell with vacuum) on 4 vCPUs (AMD EPYC), summing to 66 s.", "r²SCAN single point, 11 runs: from 13 s (52 atoms, 16 k-points, cell with vacuum) to 7.3 min (117 atoms, 36 k-points, cell with vacuum) on 16 vCPUs (AMD EPYC), summing to 22 min.", "r²SCAN single point with band energies, 2 runs (cell with vacuum): 17 s (52 atoms, 16 k-points, bands at 7 k-points) and 4.8 min (117 atoms, 36 k-points, bands at 15 k-points) on 16 vCPUs (AMD EPYC).", "r²SCAN single point with band energies, 2 runs (13 atoms, bands at 1 k-point): 6 s (50 k-points) and 7 s (108 k-points) on 4 vCPUs (AMD EPYC).", "HSE06 single point with band energies (13 atoms, 108 k-points, bands at 2 k-points): 39 s on 16 vCPUs (AMD EPYC).", "HSE06 single point, 2 runs (cell with vacuum): 22 s (39 atoms, 4 k-points) and 12 min (78 atoms, 8 k-points) on 16 vCPUs (AMD EPYC).", "Together these used 20 vCPU-hours.", "These runs were for 4 cuts of its faces together."]}}